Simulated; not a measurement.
{"formula": "SrPb(CN2)Cl2", "space_group": "Cm", "property": "band gap", "method": {"name": "HSE06, without phonons or spin–orbit coupling, but for the values that name the coupling", "program": "dft", "known_error": "In our tests on ten halides of Tl or Pb, HSE06 without spin–orbit coupling missed the measured gap by 0.3 eV on average, either way."}, "notes": ["The change that spin–orbit coupling makes to the gap is from HSE06 made self-consistent with it.", "In our tests on five halides of Tl or Pb, HSE06's gap with the coupling was 0.4 to 1.0 eV narrower than the measured one.", "Coordinates of k are in the reciprocal axes of the conventional cell."], "values": {"band_gap_eV": 4.02, "gap_type": "direct", "valence_top_at": "zone-boundary point k = (1, 0, −0.5)", "conduction_bottom_at": "zone-boundary point k = (1, 0, −0.5)", "least_direct_gap_eV": 4.02, "band_gap_with_spin_orbit_eV": 3.48, "gap_type_with_spin_orbit": "indirect", "least_direct_gap_with_spin_orbit_eV": 3.53}, "structure": {"cell": {"a": 9.674, "b": 4.21, "c": 7.416, "beta": 97.99}, "sites": [["Sr", "2a", 0, 0, 0], ["Pb", "2a", 0.3693, 0, 0.5478], ["C", "2a", 0.6815, 0, 0.7618], ["N", "2a", 0.5648, 0, 0.8093], ["N", "2a", 0.7994, 0, 0.7177], ["Cl", "2a", 0.0527, 0, 0.4095], ["Cl", "2a", 0.3093, 0, 0.0992]], "relaxed_in": "r²SCAN", "starting_structure": "a calculated one from the Open Quantum Materials Database"}, "ground_state": {"method": "r²SCAN", "program": "dft", "energy_above_hull_meV_per_atom": 6, "band_gap_eV": 3.47, "band_gap_with_spin_orbit_eV": 2.92, "magnetic_order": "none"}, "run_times": {"this_property": ["HSE06 single point with band energies, 2 runs (7 atoms): 14 s (30 k-points, bands at 3 k-points) and 18 s (36 k-points, bands at 4 k-points) on 16 vCPUs (Intel Xeon).", "HSE06+SOC single point with band energies (7 atoms, 30 k-points, bands at 3 k-points): 2.1 min on 16 vCPUs (Intel Xeon).", "Together these used 42 vCPU-minutes."]}}